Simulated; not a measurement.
{"material": "amorphous SiO₂/largely crystalline HfO₂ with an oxide layer of 50% Ge and 50% Lu", "family": "dipole layers between amorphous silica and largely crystalline hafnia", "design": {"dopant": "Ge", "codopant": "Lu", "share": 50}, "added_cations_1e14_per_cm2": {"Ge": 3.63, "Lu": 3.63}, "method": "Learned potentials made this structure. NEP89 quenched the two films, and PET-MAD relaxed them, and then, with every mass set to 25 u, melted the middle of the stack at 5000 K, held it at 3200 K for 4.5 ps, cooled it to 1400 K in 9 ps and then to 100 K, and relaxed it. r²SCAN at 500 eV (PAW, Γ point, dipole correction) then relaxed it for up to 12 steps, towards 0.12 eV/Å. Atoms tagged 0 stayed where the potentials put them, and those tagged 2 moved as one body. The undoped stacks' and crystalline oxides' values were calculated beforehand in the DFT code, with the same PAW files. A threshold shift is the vacuum step of a blank, which is the same stack with a layer of HfO₂, less this stack's.", "check_against_measurements": "This method missed its check: for six elements, differences between mean shifts were 0.32 V off, where 0.25 was allowed and predicting no change gives 0.44. That supports a large change's direction, and not its size. The other quantities are unchecked. No measured shift was compared for Ge. No measured shift was compared for Lu.", "limits": "There is no silicon channel, gate metal or fixed charge, and the layer was put at the interface by hand. The potentials have no explicit long-range electrostatics. PET-MAD's energies favour large dipoles more than r²SCAN's do, so it probably exaggerates differences between layers. The slab's free faces can set its gap. The melt's height is fixed by an assumed volume for each oxide, which the added thickness mostly repeats.", "note": "This is one small glass. Its step scatters from glass to glass by 0.6 to 1.2 V, depending on the layer, so only the mean of many is a prediction. A state's shares are as the DFT code divides it among the atoms, and another division would give other shares.", "zero_of_the_shifts": "The blank only adds HfO₂ to HfO₂, which should shift nothing, yet its vacuum step lies 0.26 ± 0.05 V from that of the stack with no layer, for an unknown cause. So the zero of these shifts is unsure by about that much, and those from the blank were mostly more negative than the measured ones. This layer's mean shift is negative from the blank and positive from the stack with no layer, so the calculation doesn't show which way it moves a threshold.", "threshold_shift_of_all_cells_V": {"mean": -0.124, "standard_error": 0.075, "cells": 124, "mean_from_the_stack_with_no_layer": 0.142}, "r2SCAN": {"vacuum_step_hafnia_less_silica_eV": -2.341, "slab_gap_eV": 3.511, "highest_filled_state_shares": {"O": 0.91, "Si": 0.03, "Hf": 0.0, "Ge": 0.0, "Lu": 0.06}, "lowest_empty_state_shares": {"O": 0.41, "Si": 0.0, "Hf": 0.56, "Ge": 0.02, "Lu": 0.0}, "threshold_shift_V": 0.697, "largest_force_left_eV_per_angstrom": 0.094, "dopants": {"Ge": {"effective_coordination_number": 3.87, "oxygen_bond_angstrom": 1.753, "share_of_its_oxygens_on_Si": 0.29, "share_of_its_oxygens_on_Hf": 0.36}, "Lu": {"effective_coordination_number": 4.54, "oxygen_bond_angstrom": 2.171, "share_of_its_oxygens_on_Si": 0.47, "share_of_its_oxygens_on_Hf": 0.32}}, "Si_O_Si_bridges": 41, "oxygens_on_one_Si": 13, "O_O_bonds": 0}, "structure_from_the_learned_potentials": {"cell_angstrom": [10.5, 10.5, 29.0], "elements": "O O O O O O Si Si Si O O O Si O Si Si Si Si O O O O O Si O O O Si O O Si O O O Si O O O Si O O Si O O O O O Si Si O Si O O O O O Si O O Si O Si O Si Si Si O O Si O O O O Hf Hf O Hf Hf O O Hf O O O Hf O O O O O O O Hf O Hf O O O O O Hf Hf O O O Hf Hf Hf O Hf O Hf O O O Hf O Hf O O O O O Hf O O O O O Hf O O Hf O Hf O O O Hf O O Hf Hf O Ge O O Lu O O Lu O Lu O O O O O O O Lu Ge O Ge O Ge", "tags": "1100110000001101000110000111010110110110110000010000101110000101010101111222211212222121212221212122212221121111211212122121111222121111111122121111111111111111111111", "positions_angstrom": [[2.126, 5.059, 13.335], [5.355, 5.876, 12.183], [2.245, 6.961, 5.917], [9.739, 0.756, 5.131], [1.733, 0.945, 11.049], [6.482, 1.353, 10.929], [4.377, 3.445, 6.699], [8.325, 4.834, 6.479], [2.793, 5.748, 6.846], [3.972, 4.904, 6.066], [1.731, 2.239, 8.769], [9.006, 8.667, 5.458], [4.971, 1.123, 14.935], [5.279, 8.88, 12.456], [6.05, 4.673, 8.707], [6.745, 1.868, 12.446], [5.438, 9.182, 6.535], [8.047, 7.608, 6.256], [8.058, 1.578, 6.902], [4.036, 2.126, 10.067], [4.158, 7.787, 10.257], [2.16, 9.079, 7.668], [0.265, 2.458, 6.707], [9.608, 6.411, 8.49], [4.755, 3.789, 8.259], [6.538, 4.255, 10.166], [3.636, 7.255, 14.029], [1.298, 9.891, 11.249], [3.973, 8.956, 5.86], [7.883, 5.367, 12.072], [6.451, 1.424, 6.779], [8.256, 1.854, 12.907], [4.559, 4.831, 14.374], [10.213, 9.863, 7.338], [9.929, 8.462, 13.266], [2.071, 3.484, 11.056], [1.187, 9.284, 5.26], [5.761, 6.301, 8.879], [6.428, 4.742, 11.737], [9.506, 5.06, 7.592], [9.493, 5.913, 10.028], [4.827, 6.268, 13.695], [5.422, 9.258, 8.178], [1.712, 4.614, 7.317], [3.032, 2.526, 6.585], [6.487, 8.022, 6.129], [5.645, 2.652, 6.067], [4.625, 7.433, 8.791], [9.346, 2.083, 6.041], [3.34, 6.514, 8.158], [2.411, 8.58, 6.132], [6.914, 4.845, 7.326], [5.947, 0.942, 13.604], [8.411, 7.38, 7.864], [0.685, 9.428, 9.811], [9.9, 2.295, 16.057], [2.431, 2.141, 10.225], [0.404, 7.352, 8.261], [8.251, 6.157, 5.542], [1.647, 2.975, 7.34], [6.047, 0.08, 5.976], [4.208, 9.039, 11.287], [5.942, 1.275, 8.312], [9.393, 5.727, 11.641], [10.173, 9.781, 5.717], [5.3, 1.114, 9.834], [8.738, 3.546, 5.557], [4.584, 10.268, 10.318], [0.667, 8.96, 8.282], [10.147, 4.348, 12.257], [2.648, 9.157, 11.753], [6.126, 3.374, 12.533], [5.579, 5.325, 16.685], [2.051, 4.506, 22.337], [9.048, 4.5, 22.343], [0.299, 0.365, 22.045], [0.305, 7.09, 23.438], [7.321, 8.358, 19.776], [5.533, 9.531, 20.11], [7.302, 5.615, 22.058], [7.282, 2.745, 19.661], [7.302, 0.366, 22.052], [5.554, 5.946, 23.869], [0.284, 3.086, 21.854], [3.801, 1.837, 23.438], [7.342, 4.372, 18.474], [2.049, 0.697, 23.855], [3.851, 4.061, 18.246], [5.548, 3.134, 23.823], [2.124, 9.524, 20.125], [2.06, 8.39, 23.801], [3.818, 8.339, 21.85], [0.296, 1.838, 23.437], [7.645, 4.392, 14.916], [3.809, 7.092, 23.438], [9.181, 1.773, 19.605], [9.055, 8.387, 23.815], [6.214, 6.906, 14.55], [2.055, 5.95, 23.861], [2.043, 3.136, 23.804], [5.555, 9.751, 22.334], [0.314, 8.198, 19.686], [9.051, 0.692, 23.863], [3.804, 0.366, 22.043], [5.559, 8.388, 23.813], [5.568, 0.22, 18.191], [3.983, 4.145, 16.062], [5.554, 4.501, 22.346], [3.809, 9.314, 18.1], [3.767, 2.651, 19.686], [2.035, 4.206, 20.163], [2.108, 5.607, 18.555], [5.546, 0.691, 23.861], [3.84, 1.34, 18.067], [2.025, 7.048, 20.03], [7.298, 1.838, 23.445], [0.026, 4.861, 15.226], [9.05, 9.751, 22.336], [1.602, 0.342, 16.199], [9.058, 5.944, 23.867], [3.809, 3.087, 21.857], [7.253, 9.371, 18.061], [3.806, 5.614, 22.053], [2.199, 0.054, 18.134], [7.18, 1.478, 18.031], [5.47, 4.107, 20.251], [5.532, 1.642, 19.863], [9.042, 3.135, 23.821], [7.297, 3.084, 21.86], [2.053, 9.756, 22.33], [9.039, 9.547, 20.171], [0.301, 5.612, 22.052], [3.818, 8.148, 19.749], [1.792, 1.686, 19.402], [0.275, 2.945, 19.836], [5.495, 10.393, 15.882], [2.158, 2.961, 16.011], [0.963, 2.333, 13.666], [9.109, 5.573, 18.403], [3.857, 6.599, 18.455], [0.299, 8.337, 21.852], [7.307, 7.092, 23.445], [5.505, 5.381, 18.71], [7.308, 8.336, 21.855], [1.341, 3.795, 12.579], [3.467, 1.035, 14.249], [2.407, 5.493, 16.526], [9.15, 3.238, 14.145], [5.859, 6.979, 19.823], [0.336, 9.591, 18.221], [1.728, 6.549, 14.717], [9.908, 7.072, 12.32], [6.457, 9.111, 14.089], [8.052, 6.448, 16.927], [0.387, 8.083, 14.485], [5.029, 2.486, 15.758], [8.885, 7.043, 19.692], [0.368, 6.666, 18.221], [9.22, 4.334, 20.18], [0.141, 9.638, 12.34], [8.958, 0.21, 18.174], [1.946, 1.491, 14.956], [8.43, 8.897, 13.659], [0.494, 3.628, 16.311], [0.322, 4.096, 18.046], [7.012, 5.744, 15.697]]}, "structure_after_r2SCAN": {"cell_angstrom": [10.5, 10.5, 29.0], "elements": "O O O O O O Si Si Si O O O Si O Si Si Si Si O O O O O Si O O O Si O O Si O O O Si O O O Si O O Si O O O O O Si Si O Si O O O O O Si O O Si O Si O Si Si Si O O Si O O O O Hf Hf O Hf Hf O O Hf O O O Hf O O O O O O O Hf O Hf O O O O O Hf Hf O O O Hf Hf Hf O Hf O Hf O O O Hf O Hf O O O O O Hf O O O O O Hf O O Hf O Hf O O O Hf O O Hf Hf O Ge O O Lu O O Lu O Lu O O O O O O O Lu Ge O Ge O Ge", "tags": "1100110000001101000110000111010110110110110000010000101110000101010101111222211212222121212221212122212221121111211212122121111222121111111122121111111111111111111111", "positions_angstrom": [[2.227, 5.308, 13.154], [5.378, 6.032, 12.012], [2.245, 6.961, 5.917], [9.739, 0.756, 5.131], [1.749, 1.046, 11.067], [6.493, 1.435, 10.886], [4.377, 3.445, 6.699], [8.325, 4.834, 6.479], [2.793, 5.748, 6.846], [3.972, 4.904, 6.066], [1.731, 2.239, 8.769], [9.006, 8.667, 5.458], [5.098, 1.446, 14.826], [5.324, 9.017, 12.34], [6.05, 4.673, 8.707], [6.812, 2.056, 12.34], [5.438, 9.182, 6.535], [8.047, 7.608, 6.256], [8.058, 1.578, 6.902], [4.052, 2.224, 10.106], [4.128, 7.848, 10.224], [2.16, 9.079, 7.668], [0.265, 2.458, 6.707], [9.608, 6.411, 8.49], [4.755, 3.789, 8.259], [6.632, 4.295, 10.139], [3.724, 7.503, 13.883], [1.306, 9.994, 11.215], [3.973, 8.956, 5.86], [7.889, 5.48, 12.083], [6.451, 1.424, 6.779], [8.338, 2.14, 12.752], [4.65, 5.098, 14.245], [10.213, 9.863, 7.338], [9.925, 8.667, 13.248], [2.044, 3.61, 10.95], [1.187, 9.284, 5.26], [5.745, 6.3, 8.899], [6.447, 4.867, 11.668], [9.506, 5.06, 7.592], [9.488, 5.999, 10.04], [4.904, 6.512, 13.515], [5.422, 9.258, 8.178], [1.712, 4.614, 7.317], [3.032, 2.526, 6.585], [6.487, 8.022, 6.129], [5.645, 2.652, 6.067], [4.624, 7.451, 8.774], [9.346, 2.083, 6.041], [3.34, 6.514, 8.158], [2.411, 8.58, 6.132], [6.914, 4.845, 7.326], [6.085, 1.139, 13.535], [8.411, 7.38, 7.864], [0.7, 9.481, 9.797], [9.989, 2.574, 16.141], [2.441, 2.222, 10.213], [0.404, 7.352, 8.261], [8.251, 6.157, 5.542], [1.647, 2.975, 7.34], [6.047, 0.08, 5.976], [4.192, 9.123, 11.218], [5.942, 1.275, 8.312], [9.38, 5.899, 11.643], [10.173, 9.781, 5.717], [5.287, 1.186, 9.818], [8.738, 3.546, 5.557], [4.529, 10.35, 10.243], [0.667, 8.96, 8.282], [10.189, 4.558, 12.236], [2.642, 9.237, 11.729], [6.102, 3.516, 12.478], [5.716, 5.731, 16.511], [2.258, 5.072, 22.149], [9.255, 5.066, 22.155], [0.506, 0.93, 21.858], [0.511, 7.655, 23.251], [7.557, 9.013, 19.568], [5.746, 10.122, 19.916], [7.509, 6.181, 21.871], [7.476, 3.311, 19.456], [7.509, 0.932, 21.864], [5.76, 6.512, 23.682], [0.49, 3.652, 21.667], [4.007, 2.402, 23.25], [7.534, 4.943, 18.292], [2.256, 1.262, 23.668], [4.043, 4.574, 18.108], [5.755, 3.7, 23.635], [2.324, 10.093, 19.956], [2.266, 8.955, 23.614], [4.025, 8.904, 21.662], [0.502, 2.404, 23.25], [7.721, 4.606, 14.838], [4.016, 7.657, 23.25], [9.365, 2.33, 19.316], [9.262, 8.952, 23.628], [6.322, 7.131, 14.31], [2.262, 6.515, 23.674], [2.25, 3.702, 23.617], [5.761, 10.317, 22.146], [0.452, 8.761, 19.489], [9.258, 1.257, 23.675], [4.011, 0.932, 21.856], [5.766, 8.954, 23.625], [5.764, 0.774, 18.023], [4.124, 4.487, 15.963], [5.761, 5.066, 22.158], [3.986, 9.836, 17.942], [3.951, 3.189, 19.538], [2.214, 4.771, 19.989], [2.278, 6.137, 18.372], [5.752, 1.257, 23.673], [4.009, 1.863, 17.943], [2.206, 7.627, 19.814], [7.505, 2.403, 23.257], [0.105, 5.088, 15.066], [9.257, 10.316, 22.148], [1.757, 0.704, 16.076], [9.264, 6.51, 23.679], [4.015, 3.653, 21.669], [7.512, 10.024, 17.85], [4.013, 6.179, 21.866], [2.382, 0.572, 18.036], [7.31, 2.11, 17.786], [5.678, 4.693, 20.078], [5.74, 2.224, 19.696], [9.248, 3.7, 23.633], [7.503, 3.65, 21.672], [2.259, 10.321, 22.142], [9.259, 10.077, 20.063], [0.507, 6.178, 21.865], [4.024, 8.669, 19.551], [1.973, 2.247, 19.254], [0.446, 3.486, 19.665], [5.588, 10.743, 15.814], [2.281, 3.295, 15.88], [1.035, 2.6, 13.602], [9.294, 6.119, 18.154], [4.026, 7.112, 18.258], [0.505, 8.903, 21.665], [7.513, 7.657, 23.257], [5.692, 5.938, 18.522], [7.515, 8.901, 21.667], [1.399, 4.032, 12.472], [3.617, 1.371, 14.096], [2.542, 5.851, 16.354], [9.225, 3.48, 14.046], [6.075, 7.601, 19.529], [0.472, 10.194, 18.094], [1.805, 6.802, 14.541], [9.847, 7.258, 12.332], [6.454, 9.362, 13.994], [8.24, 6.855, 16.604], [0.397, 8.314, 14.46], [5.156, 2.81, 15.637], [9.03, 7.621, 19.39], [0.554, 7.197, 18.019], [9.418, 4.903, 19.99], [0.132, 9.805, 12.298], [9.187, 0.974, 17.657], [2.105, 1.809, 14.816], [8.45, 9.163, 13.662], [0.626, 3.939, 16.208], [0.489, 4.591, 17.868], [7.146, 6.045, 15.496]]}, "run_times": ["melt and quench of 2 cells with the learned potential PET-MAD, 64 runs (166 atoms): 2,081 to 5,269 s each on 4 vCPUs (AMD EPYC, Intel Xeon).", "r²SCAN relaxation, 128 runs (166 atoms): 111 to 739 s each on 16 vCPUs (AMD EPYC, Intel Xeon).", "HSE06 single point, 4 runs (166 atoms): 415 to 2,049 s each on 16 vCPUs (AMD EPYC, Intel Xeon)."]}